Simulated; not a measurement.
{"formula": "Zn2VO4", "space_group": "Imma", "property": "Bader charges", "method": {"name": "r²SCAN+U (U = 1 eV on V), with Bader's analysis of the density", "program": "our DFT code", "known_error": "In our tests on over 100 crystals, our DFT code's and VASP's mean charges of an element differed by 0.01 e in the median, and by about 0.3 e at most, in perchlorates, where our DFT code's match a calculation with all the electrons."}, "notes": ["A Bader charge is not an oxidation state: in a salt it's usually smaller, and in an alloy it also counts how the atoms share the space.", "Our own script averages the atoms' charges, and gives any maximum of the density on a bond between two like atoms of a non-metal or metalloid to those atoms.", "The remaining notes are on the crystal's structure and ground state.", "r²SCAN+U can choose the wrong magnetic order, or give one to a crystal that really has none.", "A U can give moments to a compound with one d electron that really has none, as it does the metal SrVO₃, and VO₂, whose ions really pair."], "structure": {"cell": {"a": 5.929, "b": 5.934, "c": 8.405}, "sites": [["Zn", "4a", 0, 0, 0], ["Zn", "4e", 0, 0.25, 0.6173], ["V", "4c", 0.25, 0.25, 0.25], ["O", "8h", 0, 0.0259, 0.2535], ["O", "8i", 0.2387, 0.25, 0.0271]], "relaxed_in": "r²SCAN+U (U = 1 eV on V)", "starting_structure": "a calculated one from the Materials Project"}, "values": {"mean_charges_e": {"Zn": 1.36, "V": 2.21, "O": -1.24}, "mean_basin_volumes_Å3": {"Zn": 9.6, "V": 6.8, "O": 12.0}}, "ground_state": {"method": "r²SCAN+U", "program": "our DFT code", "energy_above_hull_meV_per_atom": 20, "magnetic_order": "antiferromagnetic"}, "run_times": {"this_property": ["Our DFT code, r²SCAN+U single point with Bader charges (28 atoms, 192 k-points, spin-polarised): 68 s on 16 vCPUs (AMD EPYC)."]}}